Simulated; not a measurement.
{"material": "amorphous Si₀.₈Ga₀.₂O₁.₉ on GaP", "family": "amorphous insulators on silicon, germanium and other cubic channels", "design": {"channel": "GaP", "host": "Si", "guest": "Ga", "share": 0.2, "nitrogen": 0}, "what": "one periodic stack of amorphous Si₀.₈Ga₀.₂O₁.₉ and GaP(001), with two interfaces", "formula": "Ga58O107P40Si40", "method": "A stack is periodic, with two abrupt interfaces on GaP(001), and has no native oxide, interlayer, hydrogen or fixed charge. Both of the channel's faces end in Ga. The insulator has just enough extra anions to take the electrons of the faces' cut bonds. The insulator was melted and quenched between the faces by the learned potential PET-MAD, with every mass set to 25 u, under restraints that keep the channel whole, its back bonds free of anions, the anions apart and the film unpolarised. Then r²SCAN relaxed it for up to about eight steps at one k-point, with the channel's inner planes held, and lined up the two sides by the potentials at their atoms. The insulator's edges are medians over 6 cells of the glass alone, which PET-MAD quenched and r²SCAN relaxed. They are from PBE0 with 1/ε∞ of exact exchange, in one snapshot of PET-MAD's zero-point and 300 K vibrations. The channel's edges are HSE06's at r²SCAN's lattice, with the valence edge raised as spin–orbit coupling raises r²SCAN's. The code is our DFT code, but for the channel's lattice and spin–orbit shift and the glass's ε∞, which are VASP's.", "check_against_measurements": {"summary": "This method failed its check, against internal photoemission from one group on 12 channels and photoemission from seven groups on silicon. Between channels, a change in the insulator's conduction edge over the channel's valence edge was 0.68 eV off (root mean square), where 0.5 was allowed and predicting no change gives 0.70. A change of insulator was 0.69 eV off for electrons, against 0.64, and 0.87 for holes, against 0.92. Without silica, both were about twice as far off as predicting no change. Against internal photoemission, the conduction edges of insulators other than silica lay 0.5 eV too low on silicon, on average, and 0.5 eV too high on germanium. Barriers for holes were 0.7 eV too high on average, and Al₂O₃'s and HfO₂'s on silicon 0.9 to 2.3 eV too high. Nine of the alloy channels weren't compared, SiGe among them. The channel's gap, which the barrier for electrons subtracts, is unchecked, as are the density, the permittivity and the bonds.", "properties": {}}, "caveats": ["The potential feels no long-range field, and it sets where the ions near the interface end up, and so the interface's dipole. Melting eight pairs again in r²SCAN moved their mean barriers by up to 0.7 eV, and the standard errors leave that out.", "A stack has a gap if r²SCAN gives it over 0.3 eV at its one k-point. The others are averaged in, and the mean is unsound if they are the majority.", "By our own rule, a cell is partly crystallised if its cations' strongest Bragg peak is over half a perfect crystal's. Glassy ones have 0.15 to 0.4 of it, and some lie between.", "The hybrid's gaps of these glasses can miss those of real films by about 2 eV either way. Silica's is 9.9 eV against a measured 8.9 (Afanas'ev and Stesmans, 2000)."], "this_stack": {"electron_barrier_ev": 2.293, "hole_barrier_ev": 3.69, "r2scan_gap_at_one_k_point_ev": 0.026}, "mean_of_all_stacks": {"electron_barrier_ev": 2.387, "hole_barrier_ev": 3.596, "percent_with_a_gap": 80.0}, "partly_crystallised": false, "strongest_bragg_peak_of_the_cations": 0.175, "mean_atom_of_the_channel_faces": {"bonds_to_insulator_anions": 2.062, "bonds_to_insulator_cations": 0.125, "bonds_along_the_face": 0.0, "share_with_under_four_bonds": 0.0}, "largest_force_left_ev_angstrom": 0.04, "quench_ps": 13.8, "structure_from_learned_potential": {"lattice_angstrom": [[10.9, 0.0, 0.0], [0.0, 10.9, 0.0], [0.0, 0.0, 36.076]], "sites_fractional": [["Ga", 0.9259, 0.0076, 0.397], ["Ga", 0.2421, 0.2557, 0.3723], ["Ga", 0.0261, 0.5104, 0.3751], ["Ga", 0.2515, 0.7458, 0.3678], ["Ga", 0.4814, 0.9851, 0.3772], ["Ga", 0.7658, 0.2385, 0.3688], ["Ga", 0.4875, 0.477, 0.3834], ["Ga", 0.773, 0.7602, 0.3753], ["P", 0.1265, 0.379, 0.3339], ["P", 0.366, 0.1184, 0.3399], ["P", 0.1158, 0.8824, 0.3429], ["P", 0.3921, 0.6184, 0.3392], ["P", 0.615, 0.3639, 0.3416], ["P", 0.8965, 0.1152, 0.3373], ["P", 0.6269, 0.8764, 0.3412], ["P", 0.8812, 0.6184, 0.3392], ["Ga", 0.0028, 0.2504, 0.2998], ["Ga", 0.2407, 0.9914, 0.3028], ["Ga", 0.0056, 0.7524, 0.3035], ["Ga", 0.2572, 0.5062, 0.3007], ["Ga", 0.4934, 0.2448, 0.3023], ["Ga", 0.7525, 0.0012, 0.3027], ["Ga", 0.5059, 0.7526, 0.3021], ["Ga", 0.7469, 0.4952, 0.304], ["P", 0.125, 0.125, 0.2644], ["P", 0.375, 0.375, 0.2644], ["P", 0.125, 0.625, 0.2644], ["P", 0.375, 0.875, 0.2644], ["P", 0.625, 0.125, 0.2644], ["P", 0.875, 0.375, 0.2644], ["P", 0.625, 0.625, 0.2644], ["P", 0.875, 0.875, 0.2644], ["Ga", 0.0, 0.0, 0.2266], ["Ga", 0.25, 0.25, 0.2266], ["Ga", 0.0, 0.5, 0.2266], ["Ga", 0.25, 0.75, 0.2266], ["Ga", 0.5, 0.0, 0.2266], ["Ga", 0.75, 0.25, 0.2266], ["Ga", 0.5, 0.5, 0.2266], ["Ga", 0.75, 0.75, 0.2266], ["P", 0.125, 0.375, 0.1888], ["P", 0.375, 0.125, 0.1888], ["P", 0.125, 0.875, 0.1888], ["P", 0.375, 0.625, 0.1888], ["P", 0.625, 0.375, 0.1888], ["P", 0.875, 0.125, 0.1888], ["P", 0.625, 0.875, 0.1888], ["P", 0.875, 0.625, 0.1888], ["Ga", 0.0, 0.25, 0.1511], ["Ga", 0.25, 0.0, 0.1511], ["Ga", 0.0, 0.75, 0.1511], ["Ga", 0.25, 0.5, 0.1511], ["Ga", 0.5, 0.25, 0.1511], ["Ga", 0.75, 0.0, 0.1511], ["Ga", 0.5, 0.75, 0.1511], ["Ga", 0.75, 0.5, 0.1511], ["P", 0.125, 0.125, 0.1133], ["P", 0.375, 0.375, 0.1133], ["P", 0.125, 0.625, 0.1133], ["P", 0.375, 0.875, 0.1133], ["P", 0.625, 0.125, 0.1133], ["P", 0.875, 0.375, 0.1133], ["P", 0.625, 0.625, 0.1133], ["P", 0.875, 0.875, 0.1133], ["Ga", 0.0073, 0.9924, 0.0762], ["Ga", 0.2468, 0.2532, 0.0763], ["Ga", 0.0034, 0.4968, 0.0754], ["Ga", 0.2547, 0.7507, 0.0723], ["Ga", 0.4986, 0.998, 0.0744], ["Ga", 0.7516, 0.2488, 0.0753], ["Ga", 0.4981, 0.507, 0.0749], ["Ga", 0.7514, 0.7484, 0.0751], ["P", 0.1344, 0.3821, 0.0368], ["P", 0.3644, 0.1248, 0.0398], ["P", 0.1341, 0.8842, 0.0332], ["P", 0.3814, 0.6301, 0.0328], ["P", 0.6295, 0.3834, 0.0407], ["P", 0.8776, 0.1118, 0.0414], ["P", 0.6296, 0.876, 0.0377], ["P", 0.879, 0.6198, 0.038], ["Ga", 0.0001, 0.245, 0.0091], ["Ga", 0.233, 0.0445, 0.9927], ["Ga", 0.0005, 0.7514, 0.0025], ["Ga", 0.2926, 0.4737, 0.9952], ["Ga", 0.493, 0.2593, 0.0085], ["Ga", 0.7713, 0.9812, 0.9999], ["Ga", 0.5247, 0.7502, 0.9951], ["Ga", 0.7404, 0.5094, 0.9998], ["O", 0.1678, 0.5867, 0.745], ["Si", 0.7196, 0.048, 0.6278], ["Si", 0.6629, 0.0988, 0.4366], ["O", 0.8364, 0.357, 0.5269], ["O", 0.4082, 0.9179, 0.8902], ["O", 0.3409, 0.5842, 0.6946], ["O", 0.4876, 0.6619, 0.5718], ["Si", 0.2667, 0.6703, 0.7241], ["O", 0.5406, 0.1611, 0.5437], ["Si", 0.1264, 0.7576, 0.5907], ["O", 0.425, 0.3952, 0.9024], ["O", 0.1988, 0.5953, 0.8162], ["O", 0.6944, 0.5587, 0.589], ["Ga", 0.6721, 0.3841, 0.8067], ["Si", 0.1012, 0.6199, 0.784], ["O", 0.6524, 0.5617, 0.68], ["Ga", 0.2025, 0.2247, 0.5313], ["O", 0.8186, 0.3606, 0.7852], ["O", 0.7526, 0.3871, 0.6453], ["Si", 0.7112, 0.6282, 0.7184], ["O", 0.2523, 0.9943, 0.4416], ["O", 0.3039, 0.0218, 0.726], ["Si", 0.8691, 0.2937, 0.6344], ["Ga", 0.2336, 0.4905, 0.4198], ["O", 0.5906, 0.1062, 0.6434], ["Si", 0.6524, 0.1305, 0.9467], ["O", 0.4184, 0.2267, 0.6019], ["Si", 0.2946, 0.8529, 0.8703], ["Si", 0.6478, 0.6082, 0.4439], ["O", 0.9432, 0.9117, 0.9126], ["Si", 0.4524, 0.1047, 0.625], ["O", 0.0139, 0.7129, 0.9532], ["O", 0.607, 0.1593, 0.9883], ["O", 0.7664, 0.7579, 0.705], ["O", 0.0977, 0.1568, 0.9723], ["O", 0.2696, 0.0831, 0.5473], ["O", 0.7614, 0.9235, 0.6488], ["Si", 0.8331, 0.3333, 0.9455], ["O", 0.3639, 0.64, 0.5144], ["O", 0.8703, 0.852, 0.9826], ["O", 0.4434, 0.408, 0.6586], ["Ga", 0.6025, 0.3904, 0.6738], ["O", 0.3543, 0.1006, 0.6583], ["Ga", 0.4436, 0.7447, 0.6534], ["O", 0.6039, 0.665, 0.7473], ["O", 0.468, 0.9953, 0.5929], ["O", 0.7409, 0.4811, 0.4603], ["O", 0.0451, 0.2316, 0.5432], ["O", 0.459, 0.8926, 0.4657], ["O", 0.8135, 0.5322, 0.7333], ["O", 0.1693, 0.8853, 0.8926], ["O", 0.2184, 0.4821, 0.8783], ["Si", 0.4399, 0.963, 0.9322], ["Si", 0.4542, 0.2757, 0.5606], ["Si", 0.9592, 0.3473, 0.552], ["O", 0.2719, 0.8958, 0.8272], ["O", 0.3929, 0.3508, 0.9817], ["O", 0.1312, 0.8947, 0.5731], ["O", 0.3354, 0.854, 0.5387], ["Si", 0.5056, 0.307, 0.7452], ["O", 0.5221, 0.5434, 0.4292], ["O", 0.2104, 0.2893, 0.9204], ["Si", 0.2522, 0.6403, 0.4858], ["O", 0.2524, 0.5136, 0.9483], ["Si", 0.0591, 0.2739, 0.4384], ["O", 0.7912, 0.7341, 0.9187], ["O", 0.1606, 0.9784, 0.6666], ["O", 0.0107, 0.9624, 0.8429], ["Si", 0.0816, 0.3181, 0.6959], ["O", 0.535, 0.086, 0.4143], ["O", 0.9171, 0.3437, 0.5953], ["O", 0.1358, 0.963, 0.5023], ["O", 0.1934, 0.4069, 0.6817], ["O", 0.9208, 0.2835, 0.4553], ["Si", 0.5716, 0.0226, 0.5598], ["O", 0.9831, 0.5318, 0.7857], ["O", 0.523, 0.4049, 0.5685], ["Si", 0.0163, 0.6102, 0.5332], ["O", 0.7816, 0.4766, 0.9475], ["Ga", 0.7761, 0.5045, 0.5141], ["O", 0.8228, 0.1536, 0.6334], ["O", 0.0012, 0.3665, 0.7318], ["O", 0.6079, 0.2903, 0.7124], ["O", 0.0759, 0.4187, 0.4232], ["O", 0.0067, 0.0256, 0.4408], ["O", 0.2616, 0.5086, 0.4669], ["O", 0.7205, 0.6469, 0.4078], ["Si", 0.363, 0.7136, 0.5533], ["O", 0.9794, 0.3085, 0.6634], ["O", 0.0136, 0.6862, 0.5718], ["O", 0.3396, 0.3134, 0.5342], ["O", 0.5288, 0.8993, 0.7644], ["O", 0.0718, 0.1084, 0.8988], ["O", 0.422, 0.5212, 0.8409], ["O", 0.6354, 0.734, 0.4705], ["Si", 0.8344, 0.809, 0.6683], ["Si", 0.2814, 0.4195, 0.9149], ["Si", 0.2183, 0.949, 0.5408], ["O", 0.1156, 0.7634, 0.6346], ["Si", 0.5147, 0.4664, 0.8729], ["O", 0.8079, 0.3668, 0.3993], ["O", 0.5873, 0.9175, 0.5269], ["O", 0.4938, 0.8489, 0.9559], ["Si", 0.5033, 0.7762, 0.7404], ["O", 0.3113, 0.7065, 0.8711], ["O", 0.7568, 0.0287, 0.9524], ["Si", 0.2449, 0.0759, 0.6887], ["O", 0.7214, 0.2516, 0.9287], ["O", 0.142, 0.1963, 0.4716], ["Si", 0.7876, 0.3431, 0.4433], ["O", 0.3671, 0.7253, 0.7523], ["O", 0.8893, 0.6229, 0.5115], ["O", 0.4869, 0.1773, 0.7662], ["O", 0.0451, 0.4677, 0.5436], ["O", 0.8634, 0.3213, 0.9894], ["Ga", 0.7503, 0.565, 0.6349], ["O", 0.3147, 0.0151, 0.951], ["O", 0.5373, 0.0748, 0.9239], ["O", 0.6205, 0.3824, 0.853], ["O", 0.5823, 0.5792, 0.8929], ["O", 0.7006, 0.0228, 0.5833], ["O", 0.8929, 0.8498, 0.3942], ["Si", 0.9016, 0.801, 0.9392], ["O", 0.6821, 0.2396, 0.4529], ["Si", 0.1082, 0.8426, 0.6721], ["O", 0.1241, 0.6649, 0.5066], ["O", 0.7709, 0.0987, 0.4044], ["O", 0.1121, 0.2027, 0.4019], ["O", 0.6212, 0.5506, 0.5205], ["O", 0.6812, 0.9814, 0.4638], ["Si", 0.576, 0.5428, 0.5629], ["O", 0.2517, 0.6824, 0.5812], ["Si", 0.9041, 0.4436, 0.7584], ["O", 0.5525, 0.4074, 0.7744], ["Si", 0.2879, 0.5766, 0.8512], ["Ga", 0.4422, 0.0299, 0.7521], ["O", 0.3775, 0.3591, 0.7269], ["O", 0.0606, 0.7632, 0.7841], ["O", 0.2668, 0.7489, 0.4541], ["Ga", 0.1134, 0.8752, 0.8155], ["O", 0.9646, 0.303, 0.9259], ["O", 0.9661, 0.8559, 0.6828], ["Si", 0.1302, 0.0396, 0.4639], ["Si", 0.3375, 0.8725, 0.442], ["Ga", 0.6865, 0.6138, 0.9284], ["O", 0.63, 0.6268, 0.9775], ["O", 0.5011, 0.8121, 0.697], ["Si", 0.3388, 0.4337, 0.6897], ["O", 0.1938, 0.7756, 0.7021], ["O", 0.1526, 0.1876, 0.7001], ["O", 0.162, 0.6125, 0.3906], ["O", 0.3741, 0.855, 0.3974], ["Si", 0.5946, 0.8751, 0.4833], ["Si", 0.0477, 0.9681, 0.8868], ["O", 0.8488, 0.6939, 0.6403], ["O", 0.3395, 0.3857, 0.3951], ["Si", 0.0871, 0.2155, 0.9286]]}, "structure_after_r2scan": {"lattice_angstrom": [[10.9, 0.0, 0.0], [0.0, 10.9, 0.0], [0.0, 0.0, 36.076]], "sites_fractional": [["Ga", 0.9103, 0.0208, 0.3993], ["Ga", 0.2352, 0.2614, 0.3748], ["Ga", 0.0233, 0.5184, 0.3758], ["Ga", 0.2481, 0.7505, 0.3699], ["Ga", 0.4728, 0.9907, 0.3786], ["Ga", 0.7559, 0.2463, 0.3704], ["Ga", 0.4772, 0.4831, 0.3835], ["Ga", 0.7729, 0.7675, 0.3765], ["P", 0.1235, 0.3838, 0.335], ["P", 0.359, 0.1231, 0.3411], ["P", 0.1148, 0.8804, 0.3409], ["P", 0.3869, 0.6235, 0.3394], ["P", 0.6073, 0.3684, 0.3417], ["P", 0.8916, 0.123, 0.3391], ["P", 0.6224, 0.8811, 0.343], ["P", 0.8756, 0.6215, 0.3401], ["Ga", 0.0028, 0.2519, 0.3005], ["Ga", 0.2408, 0.9946, 0.3025], ["Ga", 0.0011, 0.7504, 0.303], ["Ga", 0.2562, 0.5065, 0.301], ["Ga", 0.4909, 0.2439, 0.3025], ["Ga", 0.7515, 0.0027, 0.3037], ["Ga", 0.5064, 0.7546, 0.3026], ["Ga", 0.745, 0.495, 0.304], ["P", 0.125, 0.125, 0.2644], ["P", 0.375, 0.375, 0.2644], ["P", 0.125, 0.625, 0.2644], ["P", 0.375, 0.875, 0.2644], ["P", 0.625, 0.125, 0.2644], ["P", 0.875, 0.375, 0.2644], ["P", 0.625, 0.625, 0.2644], ["P", 0.875, 0.875, 0.2644], ["Ga", 0.0, 0.0, 0.2266], ["Ga", 0.25, 0.25, 0.2266], ["Ga", 0.0, 0.5, 0.2266], ["Ga", 0.25, 0.75, 0.2266], ["Ga", 0.5, 0.0, 0.2266], ["Ga", 0.75, 0.25, 0.2266], ["Ga", 0.5, 0.5, 0.2266], ["Ga", 0.75, 0.75, 0.2266], ["P", 0.125, 0.375, 0.1888], ["P", 0.375, 0.125, 0.1888], ["P", 0.125, 0.875, 0.1888], ["P", 0.375, 0.625, 0.1888], ["P", 0.625, 0.375, 0.1888], ["P", 0.875, 0.125, 0.1888], ["P", 0.625, 0.875, 0.1888], ["P", 0.875, 0.625, 0.1888], ["Ga", 0.0, 0.25, 0.1511], ["Ga", 0.25, 0.0, 0.1511], ["Ga", 0.0, 0.75, 0.1511], ["Ga", 0.25, 0.5, 0.1511], ["Ga", 0.5, 0.25, 0.1511], ["Ga", 0.75, 0.0, 0.1511], ["Ga", 0.5, 0.75, 0.1511], ["Ga", 0.75, 0.5, 0.1511], ["P", 0.125, 0.125, 0.1133], ["P", 0.375, 0.375, 0.1133], ["P", 0.125, 0.625, 0.1133], ["P", 0.375, 0.875, 0.1133], ["P", 0.625, 0.125, 0.1133], ["P", 0.875, 0.375, 0.1133], ["P", 0.625, 0.625, 0.1133], ["P", 0.875, 0.875, 0.1133], ["Ga", 0.0065, 0.9928, 0.0761], ["Ga", 0.2456, 0.2537, 0.0764], ["Ga", 0.0021, 0.4979, 0.0757], ["Ga", 0.253, 0.7522, 0.0726], ["Ga", 0.4979, 0.9984, 0.0748], ["Ga", 0.7507, 0.2494, 0.0757], ["Ga", 0.4964, 0.5079, 0.0751], ["Ga", 0.7503, 0.7494, 0.0751], ["P", 0.1314, 0.3823, 0.0371], ["P", 0.3623, 0.1233, 0.0403], ["P", 0.1326, 0.8847, 0.033], ["P", 0.3796, 0.6309, 0.0334], ["P", 0.6284, 0.3839, 0.0411], ["P", 0.8744, 0.1116, 0.0417], ["P", 0.6271, 0.8759, 0.0377], ["P", 0.8769, 0.62, 0.0382], ["Ga", 0.9955, 0.2461, 0.0096], ["Ga", 0.229, 0.0455, 0.9932], ["Ga", 0.9979, 0.7518, 0.0027], ["Ga", 0.2887, 0.4738, 0.9969], ["Ga", 0.4912, 0.2588, 0.0095], ["Ga", 0.7682, 0.9818, 0.0002], ["Ga", 0.5216, 0.7492, 0.9955], ["Ga", 0.7386, 0.5099, 1.0], ["O", 0.1469, 0.5949, 0.7443], ["Si", 0.6904, 0.0708, 0.6288], ["Si", 0.6464, 0.1094, 0.4381], ["O", 0.8076, 0.3729, 0.5275], ["O", 0.4023, 0.9168, 0.8903], ["O", 0.3137, 0.604, 0.6929], ["O", 0.4572, 0.6774, 0.5748], ["Si", 0.236, 0.6883, 0.7234], ["O", 0.5116, 0.1785, 0.5462], ["Si", 0.0953, 0.777, 0.5916], ["O", 0.4156, 0.3992, 0.9036], ["O", 0.1853, 0.5793, 0.8148], ["O", 0.6653, 0.576, 0.5901], ["Ga", 0.6518, 0.3912, 0.8062], ["Si", 0.0866, 0.6225, 0.7848], ["O", 0.6232, 0.5808, 0.6806], ["Ga", 0.1754, 0.2414, 0.53], ["O", 0.7964, 0.3733, 0.7835], ["O", 0.731, 0.4087, 0.6466], ["Si", 0.6844, 0.6462, 0.7192], ["O", 0.2314, 0.0056, 0.4424], ["O", 0.2709, 0.0351, 0.7271], ["Si", 0.8449, 0.3135, 0.6339], ["Ga", 0.2269, 0.4972, 0.422], ["O", 0.5625, 0.1333, 0.6439], ["Si", 0.6472, 0.1292, 0.9476], ["O", 0.3829, 0.2441, 0.6032], ["Si", 0.2892, 0.8595, 0.8682], ["Si", 0.6344, 0.6249, 0.4446], ["O", 0.9405, 0.9138, 0.9139], ["Si", 0.4233, 0.1237, 0.626], ["O", 0.0096, 0.7127, 0.9534], ["O", 0.6028, 0.1551, 0.9896], ["O", 0.7361, 0.7781, 0.7065], ["O", 0.0943, 0.1589, 0.9732], ["O", 0.2404, 0.1029, 0.5494], ["O", 0.7283, 0.9486, 0.6519], ["Si", 0.827, 0.3339, 0.9462], ["O", 0.3302, 0.6564, 0.5178], ["O", 0.8673, 0.852, 0.9835], ["O", 0.4207, 0.432, 0.6584], ["Ga", 0.5798, 0.404, 0.6729], ["O", 0.3295, 0.118, 0.6606], ["Ga", 0.4413, 0.6972, 0.6575], ["O", 0.5727, 0.6799, 0.7469], ["O", 0.4412, 0.0125, 0.595], ["O", 0.7188, 0.4925, 0.4619], ["O", 0.0191, 0.251, 0.544], ["O", 0.4362, 0.9079, 0.4684], ["O", 0.7881, 0.5517, 0.7337], ["O", 0.1625, 0.8843, 0.8907], ["O", 0.2095, 0.4931, 0.8804], ["Si", 0.434, 0.9615, 0.9324], ["Si", 0.4232, 0.2929, 0.5622], ["Si", 0.9322, 0.366, 0.5516], ["O", 0.2663, 0.915, 0.8263], ["O", 0.3883, 0.3504, 0.9836], ["O", 0.1035, 0.9144, 0.5748], ["O", 0.3105, 0.8731, 0.5422], ["Si", 0.4809, 0.3243, 0.7447], ["O", 0.5112, 0.5633, 0.4273], ["O", 0.2019, 0.2975, 0.9221], ["Si", 0.2244, 0.6553, 0.487], ["O", 0.2496, 0.5193, 0.9504], ["Si", 0.0444, 0.2862, 0.4396], ["O", 0.7849, 0.7364, 0.9197], ["O", 0.1329, 0.9948, 0.6668], ["O", 0.0019, 0.9711, 0.8437], ["Si", 0.0566, 0.3348, 0.6951], ["O", 0.5187, 0.0953, 0.4158], ["O", 0.8901, 0.3667, 0.5951], ["O", 0.1155, 0.9761, 0.5037], ["O", 0.1695, 0.4227, 0.6811], ["O", 0.9071, 0.2998, 0.4573], ["Si", 0.5439, 0.0393, 0.5613], ["O", 0.9611, 0.5446, 0.7854], ["O", 0.4927, 0.421, 0.5721], ["Si", 0.9851, 0.6296, 0.5329], ["O", 0.7787, 0.4779, 0.9473], ["Ga", 0.7449, 0.5199, 0.5151], ["O", 0.7951, 0.1751, 0.6338], ["O", 0.9762, 0.3851, 0.7305], ["O", 0.5817, 0.3061, 0.7118], ["O", 0.0661, 0.4291, 0.4242], ["O", 0.9848, 0.0432, 0.4437], ["O", 0.2402, 0.5224, 0.4695], ["O", 0.7242, 0.667, 0.4129], ["Si", 0.3334, 0.7317, 0.5558], ["O", 0.9568, 0.3254, 0.6624], ["O", 0.9855, 0.7052, 0.5717], ["O", 0.3117, 0.3313, 0.5351], ["O", 0.5046, 0.917, 0.7591], ["O", 0.0734, 0.1086, 0.9002], ["O", 0.4112, 0.52, 0.8413], ["O", 0.6121, 0.7471, 0.4725], ["Si", 0.8023, 0.833, 0.6698], ["Si", 0.2732, 0.4273, 0.9162], ["Si", 0.1932, 0.9677, 0.5428], ["O", 0.0769, 0.7813, 0.6354], ["Si", 0.5042, 0.4683, 0.8735], ["O", 0.7909, 0.3757, 0.4014], ["O", 0.5618, 0.9341, 0.5288], ["O", 0.4878, 0.8477, 0.9564], ["Si", 0.4736, 0.7904, 0.7379], ["O", 0.3016, 0.7134, 0.8648], ["O", 0.7544, 0.0302, 0.9527], ["Si", 0.2163, 0.0915, 0.6893], ["O", 0.7127, 0.2536, 0.9306], ["O", 0.1258, 0.2092, 0.4739], ["Si", 0.7712, 0.3549, 0.4453], ["O", 0.3372, 0.7445, 0.7511], ["O", 0.8546, 0.6423, 0.5134], ["O", 0.4572, 0.1944, 0.765], ["O", 0.0154, 0.4877, 0.5434], ["O", 0.8585, 0.3245, 0.9903], ["Ga", 0.7257, 0.5854, 0.6351], ["O", 0.3096, 0.014, 0.9515], ["O", 0.5324, 0.0729, 0.9249], ["O", 0.6072, 0.3821, 0.8529], ["O", 0.5752, 0.5795, 0.8933], ["O", 0.6727, 0.0405, 0.5849], ["O", 0.8958, 0.8614, 0.3923], ["Si", 0.8974, 0.8015, 0.9397], ["O", 0.6681, 0.2488, 0.4549], ["Si", 0.0748, 0.8616, 0.6726], ["O", 0.0931, 0.6819, 0.506], ["O", 0.7544, 0.1061, 0.4059], ["O", 0.1024, 0.2114, 0.4044], ["O", 0.5888, 0.5629, 0.5222], ["O", 0.6617, 0.9928, 0.4659], ["Si", 0.5453, 0.558, 0.5645], ["O", 0.2237, 0.7036, 0.5848], ["Si", 0.8805, 0.46, 0.7577], ["O", 0.5318, 0.4208, 0.7744], ["Si", 0.2768, 0.5771, 0.8499], ["Ga", 0.4118, 0.047, 0.7514], ["O", 0.354, 0.3816, 0.7269], ["O", 0.0565, 0.7673, 0.7876], ["O", 0.2458, 0.7628, 0.4557], ["Ga", 0.1072, 0.8875, 0.8161], ["O", 0.9572, 0.2994, 0.9267], ["O", 0.9341, 0.8795, 0.6845], ["Si", 0.1116, 0.0526, 0.4653], ["Si", 0.3183, 0.8849, 0.4433], ["Ga", 0.6818, 0.6136, 0.9285], ["O", 0.6275, 0.6264, 0.9781], ["O", 0.467, 0.8136, 0.6934], ["Si", 0.3132, 0.4504, 0.6891], ["O", 0.1567, 0.7904, 0.7028], ["O", 0.1259, 0.2045, 0.7008], ["O", 0.1584, 0.6192, 0.3921], ["O", 0.3605, 0.8633, 0.3994], ["Si", 0.5726, 0.8888, 0.4852], ["Si", 0.0421, 0.9708, 0.8872], ["O", 0.8162, 0.7187, 0.6415], ["O", 0.333, 0.3907, 0.3982], ["Si", 0.0828, 0.2171, 0.9296]]}, "definitions": "The barrier for holes is the channel's valence edge less the insulator's, and that for electrons is the insulator's conduction edge less the channel's. By our own rule, the glass's valence edge passes over one filled level for every 20 anions, which in oxides usually puts it 0.2 to 0.7 eV under the highest, and with nitrogen can put it further. Its conduction edge passes over up to as many empty levels that are spread over fewer than ten atoms.", "run_times": ["r²SCAN and HSE06 on the channel's crystal in our DFT code (8 atoms): 15 s on 16 vCPUs (AMD EPYC).", "melt, quench and vibrations of the glass with PET-MAD, 6 runs (116 atoms): 928 to 2,333 s each on 4 vCPUs (AMD EPYC, Intel Xeon).", "r²SCAN relaxation of the glass in our DFT code, 6 runs (116 atoms): 116 to 770 s each on 16 vCPUs (AMD EPYC, Intel Xeon).", "levels of the glass in our DFT code, once with HSE06 and twice with dielectric-dependent PBE0, 6 runs (116 atoms): 387 to 1,150 s each on 16 vCPUs (AMD EPYC, Intel Xeon).", "melt and quench of the insulator on the channel with PET-MAD, 10 runs (245 atoms): 624 to 1,297 s each on 16 vCPUs (AMD EPYC, Intel Xeon).", "r²SCAN relaxation of the stack in our DFT code, 10 runs (245 atoms): 139 to 278 s each on 16 vCPUs (AMD EPYC)."]}